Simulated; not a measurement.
{"formula": "Cs2BaThS4", "space_group": "P2/m", "property": "electric field gradients and quadrupole couplings", "method": {"name": "r²SCAN+rVV10", "program": "dft", "known_error": "In our tests on 74 crystals, 83 quadrupole couplings of various elements lay typically 10% from the measured ones, and within 25% four times in five, though small ones can be far off."}, "notes": ["The gradients are for atoms at rest. Vzz is the tensor's principal value of largest size. A coupling is the size of eQVzz/h, for the isotope's tabulated quadrupole moment Q (Stone, IAEA, INDC(NDS)-0833, 2021). A site's number counts its element's sites in the structure's order.", "Spin–orbit coupling is left out, which can move the gradients at and beside Th. In our tests it moved some heavy elements' by next to nothing, and Bi's in Bi₂Se₃ by over half.", "We haven't compared a gradient at Th with measurement, so the known error doesn't cover it.", "The remaining notes are on the crystal's structure and ground state.", "The gap in r²SCAN+rVV10 is typically 20 to 30% too narrow, by our tests."], "structure": {"cell": {"a": 7.734, "b": 4.359, "c": 8.4, "beta": 107.38}, "sites": [["Cs", "1a", 0, 0, 0], ["Cs", "1e", 0.5, 0.5, 0], ["Ba", "1f", 0, 0.5, 0.5], ["Th", "1g", 0.5, 0, 0.5], ["S", "2m", 0.2674, 0, 0.6932], ["S", "2n", 0.296, 0.5, 0.3117]], "relaxed_in": "r²SCAN+rVV10", "starting_structure": "a calculated one from the Alexandria database"}, "values": {"sites": {"Cs1": {"Vzz_1e21_V_per_m2": -8.99, "asymmetry": 0.48, "isotope": "133Cs", "quadrupole_coupling_size_MHz": 0.746, "highest_NQR_line_MHz": 0.156}, "Cs2": {"Vzz_1e21_V_per_m2": -15.2, "asymmetry": 0.36, "isotope": "133Cs", "quadrupole_coupling_size_MHz": 1.26, "highest_NQR_line_MHz": 0.267}, "Ba": {"Vzz_1e21_V_per_m2": 9.86, "asymmetry": 0.8, "isotope": "137Ba", "quadrupole_coupling_size_MHz": 56.3, "highest_NQR_line_MHz": 31.0}, "Th": {"Vzz_1e21_V_per_m2": 24.4, "asymmetry": 0.74, "isotope": "229Th", "quadrupole_coupling_size_MHz": 1836, "highest_NQR_line_MHz": 507}, "S1": {"Vzz_1e21_V_per_m2": -1.25, "asymmetry": 0.4, "Vzz_axis": "along b", "isotope": "33S", "quadrupole_coupling_size_MHz": 2.1, "highest_NQR_line_MHz": 1.08}, "S2": {"Vzz_1e21_V_per_m2": -2.33, "asymmetry": 0.31, "Vzz_axis": "towards a neighbouring Ba", "isotope": "33S", "quadrupole_coupling_size_MHz": 3.9, "highest_NQR_line_MHz": 1.98}}}, "ground_state": {"method": "r²SCAN+rVV10", "program": "dft", "energy_above_hull_meV_per_atom": 0, "magnetic_order": "none"}, "notes_on_the_results": {"notes": ["By Löwdin's projections, S1's p orbital along the axis of Vzz holds 1.61 electrons, and the two across it 1.57 each on average; S2's p orbital along the axis of Vzz holds 1.62 electrons, and the two across it 1.56 each on average. These counts move charge from anions to cations, so they compare only between sites with like neighbours, and to about 0.03 electron. In our tests an imbalance of under 0.2 electron followed the gradient poorly."]}, "run_times": {"this_property": ["r²SCAN+rVV10 single point with electric field gradients (8 atoms, 140 k-points): 35 s on 4 vCPUs (Intel Xeon).", "r²SCAN+rVV10 single point (8 atoms, 140 k-points): 31 s on 4 vCPUs (Intel Xeon).", "Together these used 4.4 vCPU-minutes."]}}